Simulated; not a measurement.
{"formula": "Zr2MoB6", "space_group": "P6/mmm", "property": "magnetic moments under pressure", "method": {"name": "r²SCAN, from cells of slightly less and more volume with the shape and atoms relaxed, at 0 K", "program": "dft", "known_error": "In our tests of r²SCAN on three strongly magnetic metals, the net moment's fall with pressure was within 12% of the measured one in two of them, but three times too small in YFe₂, and in 29 crystals whose d ln m/d ln V was 1 or more, another meta-GGA found no magnetic order in half, and typically differed by a factor of two in the rest."}, "notes": ["The remaining notes are on the crystal's structure and ground state.", "r²SCAN can give a metal moments that are too large, or that the real one lacks, and can choose the wrong order."], "caution": "The crystal's structure or ground state is in some doubt; see the notes after the results.", "values": {"log_moment_slope_with_log_volume": 1.85, "hydrostatic_bulk_modulus_GPa": 258}, "structure": {"cell": {"a": 5.384, "c": 3.494}, "sites": [["Zr", "2c", "1/3", "2/3", 0], ["Mo", "1a", 0, 0, 0], ["B", "6k", 0.3287, 0, 0.5]], "relaxed_in": "r²SCAN", "starting_structure": "a calculated one from the Alexandria database"}, "ground_state": {"method": "r²SCAN", "program": "dft", "energy_above_hull_meV_per_atom": 69, "magnetic_order": "ferromagnetic", "kind_of_order_is_decided_in_this_method": false}, "notes_on_the_results": {"notes": ["With 2% less and more volume (steps of 0.02 in ln V), and the shape and atoms relaxed, in the same magnetic order, the pressure changes by +5.37 and −4.96 GPa, which is a bulk modulus of 258 GPa. Each 1% of volume changes a by 0.30% and c by 0.40%.", "The integral of the spin density's size, which is 0.07 μB per atom, changes by −3.49% when squeezed and by +3.92% when stretched, so d ln m/d ln V is 1.85. The net moment changes by −0.019 and +0.021 μB per formula unit.", "The remaining notes are on the crystal's structure and ground state.", "The magnetic order is undecided, since the lowest states are too close to rank with confidence."]}, "run_times": {"this_property": ["r²SCAN relaxation in a fixed cell, 5 runs (9 atoms, 1,134 k-points, spin-polarised): from 8 s to 15 s (both of those: 3 steps) on 16 vCPUs (Intel Xeon), summing to 56 s."]}}